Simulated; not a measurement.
{"material": "amorphous Ti₀.₇Al₀.₃O₁.₃₅N₀.₃₄ on Si", "family": "amorphous insulators on silicon, germanium and other cubic channels", "design": {"channel": "Si", "host": "Ti", "guest": "Al", "share": 0.3, "nitrogen": 0.2}, "what": "one periodic stack of amorphous Ti₀.₇Al₀.₃O₁.₃₅N₀.₃₄ and Si(001), with two interfaces", "formula": "Al14Ti32N18O74Si88", "method": "A stack is periodic, with two abrupt interfaces on Si(001), and has no native oxide, interlayer, hydrogen or fixed charge. The insulator has just enough extra anions to take the electrons of the faces' cut bonds. The insulator was melted and quenched between the faces by the learned potential PET-MAD, with every mass set to 25 u, under restraints that keep the channel whole, its back bonds free of anions, the anions apart and the film unpolarised. Then r²SCAN relaxed it for up to about eight steps at one k-point, with the channel's inner planes held, and lined up the two sides by the potentials at their atoms. The insulator's edges are medians over 6 cells of the glass alone, which PET-MAD quenched and r²SCAN relaxed. They are from PBE0 with 1/ε∞ of exact exchange, in one snapshot of PET-MAD's zero-point and 300 K vibrations. The channel's edges are HSE06's at r²SCAN's lattice, with the valence edge raised as spin–orbit coupling raises r²SCAN's. The code is our DFT code, but for the channel's lattice and spin–orbit shift and the glass's ε∞, which are VASP's.", "check_against_measurements": {"summary": "This method failed its check, against internal photoemission from one group on 12 channels and photoemission from seven groups on silicon. Between channels, a change in the insulator's conduction edge over the channel's valence edge was 0.68 eV off (root mean square), where 0.5 was allowed and predicting no change gives 0.70. A change of insulator was 0.69 eV off for electrons, against 0.64, and 0.87 for holes, against 0.92. Without silica, both were about twice as far off as predicting no change. Against internal photoemission, the conduction edges of insulators other than silica lay 0.5 eV too low on silicon, on average, and 0.5 eV too high on germanium. Barriers for holes were 0.7 eV too high on average, and Al₂O₃'s and HfO₂'s on silicon 0.9 to 2.3 eV too high. Nine of the alloy channels weren't compared, SiGe among them. The channel's gap, which the barrier for electrons subtracts, is unchecked, as are the density, the permittivity and the bonds.", "properties": {}}, "caveats": ["The potential feels no long-range field, and it sets where the ions near the interface end up, and so the interface's dipole. Melting eight pairs again in r²SCAN moved their mean barriers by up to 0.7 eV, and the standard errors leave that out.", "A stack has a gap if r²SCAN gives it over 0.3 eV at its one k-point. The others are averaged in, and the mean is unsound if they are the majority.", "By our own rule, a cell is partly crystallised if its cations' strongest Bragg peak is over half a perfect crystal's. Glassy ones have 0.15 to 0.4 of it, and some lie between.", "The hybrid's gaps of these glasses can miss those of real films by about 2 eV either way. Silica's is 9.9 eV against a measured 8.9 (Afanas'ev and Stesmans, 2000)."], "against_photoemission": "This very pair wasn't compared. In the check's TiO₂ on Si, the barrier for holes is 1.13 eV above one group's measured value. Nitrogen moves the valence edge, and this design may miss by another amount.", "this_stack": {"electron_barrier_ev": null, "hole_barrier_ev": null, "r2scan_gap_at_one_k_point_ev": 0.259}, "mean_of_all_stacks": {"electron_barrier_ev": null, "hole_barrier_ev": null, "percent_with_a_gap": 0.0}, "partly_crystallised": false, "strongest_bragg_peak_of_the_cations": 0.221, "mean_atom_of_the_channel_faces": {"bonds_to_insulator_anions": 2.0, "bonds_to_insulator_cations": 0.062, "bonds_along_the_face": 0.0, "share_with_under_four_bonds": 0.0}, "largest_force_left_ev_angstrom": 0.046, "quench_ps": 13.8, "structure_from_learned_potential": {"lattice_angstrom": [[10.88, 0.0, 0.0], [0.0, 10.88, 0.0], [0.0, 0.0, 30.929]], "sites_fractional": [["Si", 0.0158, 0.0204, 0.4376], ["Si", 0.22, 0.2257, 0.4321], ["Si", 0.9779, 0.4792, 0.4396], ["Si", 0.2666, 0.7751, 0.4405], ["Si", 0.4842, 0.9818, 0.441], ["Si", 0.7642, 0.276, 0.443], ["Si", 0.5158, 0.5141, 0.4359], ["Si", 0.7189, 0.7277, 0.4434], ["Si", 0.1156, 0.375, 0.3929], ["Si", 0.3779, 0.123, 0.3958], ["Si", 0.1228, 0.8749, 0.3956], ["Si", 0.3683, 0.6265, 0.3971], ["Si", 0.6279, 0.3746, 0.3938], ["Si", 0.8662, 0.127, 0.398], ["Si", 0.6209, 0.8701, 0.3965], ["Si", 0.8705, 0.6284, 0.3989], ["Si", 0.9925, 0.2461, 0.3511], ["Si", 0.2509, 0.9985, 0.3517], ["Si", 0.9974, 0.748, 0.3532], ["Si", 0.2477, 0.4998, 0.3522], ["Si", 0.5003, 0.2491, 0.3518], ["Si", 0.7466, 0.9982, 0.3534], ["Si", 0.4966, 0.7478, 0.3518], ["Si", 0.7524, 0.5032, 0.3517], ["Si", 0.125, 0.125, 0.3078], ["Si", 0.375, 0.375, 0.3078], ["Si", 0.125, 0.625, 0.3078], ["Si", 0.375, 0.875, 0.3078], ["Si", 0.625, 0.125, 0.3078], ["Si", 0.875, 0.375, 0.3078], ["Si", 0.625, 0.625, 0.3078], ["Si", 0.875, 0.875, 0.3078], ["Si", 0.0, 0.0, 0.2638], ["Si", 0.25, 0.25, 0.2638], ["Si", 0.0, 0.5, 0.2638], ["Si", 0.25, 0.75, 0.2638], ["Si", 0.5, 0.0, 0.2638], ["Si", 0.75, 0.25, 0.2638], ["Si", 0.5, 0.5, 0.2638], ["Si", 0.75, 0.75, 0.2638], ["Si", 0.125, 0.375, 0.2199], ["Si", 0.375, 0.125, 0.2199], ["Si", 0.125, 0.875, 0.2199], ["Si", 0.375, 0.625, 0.2199], ["Si", 0.625, 0.375, 0.2199], ["Si", 0.875, 0.125, 0.2199], ["Si", 0.625, 0.875, 0.2199], ["Si", 0.875, 0.625, 0.2199], ["Si", 0.0, 0.25, 0.1759], ["Si", 0.25, 0.0, 0.1759], ["Si", 0.0, 0.75, 0.1759], ["Si", 0.25, 0.5, 0.1759], ["Si", 0.5, 0.25, 0.1759], ["Si", 0.75, 0.0, 0.1759], ["Si", 0.5, 0.75, 0.1759], ["Si", 0.75, 0.5, 0.1759], ["Si", 0.125, 0.125, 0.1319], ["Si", 0.375, 0.375, 0.1319], ["Si", 0.125, 0.625, 0.1319], ["Si", 0.375, 0.875, 0.1319], ["Si", 0.625, 0.125, 0.1319], ["Si", 0.875, 0.375, 0.1319], ["Si", 0.625, 0.625, 0.1319], ["Si", 0.875, 0.875, 0.1319], ["Si", 0.9945, 0.0048, 0.0871], ["Si", 0.2472, 0.2543, 0.0856], ["Si", 0.0062, 0.4922, 0.0879], ["Si", 0.2512, 0.7523, 0.0865], ["Si", 0.5034, 0.9981, 0.0882], ["Si", 0.7458, 0.2549, 0.0871], ["Si", 0.4998, 0.5006, 0.0851], ["Si", 0.7494, 0.7492, 0.0859], ["Si", 0.1266, 0.3771, 0.0366], ["Si", 0.3849, 0.1328, 0.0459], ["Si", 0.1233, 0.8839, 0.0439], ["Si", 0.3806, 0.6309, 0.0405], ["Si", 0.6229, 0.3748, 0.0391], ["Si", 0.872, 0.1353, 0.0425], ["Si", 0.6233, 0.8758, 0.041], ["Si", 0.8829, 0.6181, 0.0458], ["Si", 0.9693, 0.2763, 0.9924], ["Si", 0.266, 0.0052, 0.0043], ["Si", 0.0315, 0.7202, 0.0037], ["Si", 0.2453, 0.5239, 0.9942], ["Si", 0.5215, 0.2208, 0.9951], ["Si", 0.7377, 0.0181, 0.9995], ["Si", 0.4681, 0.7878, 0.994], ["Si", 0.7668, 0.4916, 0.9987], ["N", 0.2284, 0.0684, 0.9527], ["O", 0.7299, 0.2065, 0.8953], ["Al", 0.3191, 0.6481, 0.7995], ["Al", 0.5509, 0.4788, 0.8367], ["O", 0.9582, 0.5304, 0.8063], ["Ti", 0.8604, 0.3048, 0.9084], ["Ti", 0.1569, 0.0806, 0.7946], ["O", 0.4886, 0.8064, 0.5217], ["O", 0.8236, 0.4674, 0.888], ["Ti", 0.1511, 0.6026, 0.5214], ["Ti", 0.9991, 0.7501, 0.6094], ["Ti", 0.3766, 0.2697, 0.8092], ["O", 0.9489, 0.76, 0.9635], ["Al", 0.6075, 0.1308, 0.5266], ["N", 0.5058, 0.8608, 0.8232], ["Ti", 0.4697, 0.8189, 0.7055], ["Al", 0.1869, 0.8374, 0.7315], ["O", 0.8162, 0.978, 0.7327], ["O", 0.8578, 0.3816, 0.9762], ["O", 0.5545, 0.698, 0.7421], ["O", 0.2601, 0.9973, 0.5267], ["O", 0.088, 0.6539, 0.5716], ["O", 0.0415, 0.6204, 0.6626], ["N", 0.9976, 0.7973, 0.8284], ["O", 0.2661, 0.2431, 0.563], ["O", 0.6209, 0.6127, 0.4502], ["Ti", 0.612, 0.0871, 0.9139], ["O", 0.9388, 0.8622, 0.5699], ["O", 0.2238, 0.9398, 0.8227], ["O", 0.1808, 0.1316, 0.8714], ["Ti", 0.5041, 0.8488, 0.8913], ["Ti", 0.7135, 0.6049, 0.9004], ["O", 0.3113, 0.4777, 0.95], ["O", 0.2695, 0.0643, 0.6108], ["O", 0.6815, 0.499, 0.5465], ["O", 0.599, 0.782, 0.6678], ["O", 0.8192, 0.729, 0.8961], ["Al", 0.4175, 0.4025, 0.9171], ["Ti", 0.6039, 0.3782, 0.517], ["O", 0.6948, 0.023, 0.6524], ["O", 0.0448, 0.5317, 0.4826], ["O", 0.3207, 0.8133, 0.5865], ["O", 0.8483, 0.6386, 0.5982], ["O", 0.7906, 0.3717, 0.7753], ["O", 0.825, 0.9617, 0.9616], ["N", 0.6229, 0.1099, 0.9764], ["Ti", 0.8673, 0.1206, 0.8399], ["O", 0.7512, 0.8112, 0.7909], ["O", 0.8408, 0.315, 0.692], ["O", 0.1105, 0.8612, 0.6344], ["N", 0.9187, 0.03, 0.8835], ["O", 0.025, 0.1042, 0.5568], ["Ti", 0.0728, 0.0789, 0.9121], ["O", 0.5974, 0.7102, 0.8699], ["N", 0.4981, 0.2736, 0.5477], ["O", 0.7388, 0.0315, 0.5395], ["O", 0.1203, 0.1244, 0.4487], ["Al", 0.8766, 0.4304, 0.7297], ["Ti", 0.8439, 0.9748, 0.6727], ["O", 0.3555, 0.3098, 0.8718], ["N", 0.2282, 0.7336, 0.4921], ["O", 0.6562, 0.9376, 0.8996], ["O", 0.374, 0.1083, 0.8007], ["O", 0.8753, 0.3758, 0.4532], ["O", 0.5054, 0.9451, 0.7432], ["N", 0.3415, 0.8769, 0.9848], ["Ti", 0.9184, 0.8724, 0.7853], ["O", 0.3157, 0.7836, 0.7658], ["N", 0.8099, 0.5814, 0.7154], ["O", 0.9598, 0.969, 0.4823], ["O", 0.3238, 0.8252, 0.8904], ["O", 0.2746, 0.289, 0.4754], ["Ti", 0.3281, 0.8465, 0.527], ["Ti", 0.9122, 0.266, 0.6433], ["Ti", 0.6134, 0.7241, 0.8076], ["O", 0.0419, 0.4277, 0.7236], ["N", 0.5349, 0.3343, 0.8063], ["Ti", 0.4034, 0.1863, 0.5988], ["O", 0.5429, 0.4743, 0.8932], ["Ti", 0.3417, 0.3503, 0.5225], ["O", 0.6588, 0.5756, 0.639], ["O", 0.6588, 0.8264, 0.5889], ["N", 0.8654, 0.805, 0.6587], ["N", 0.9924, 0.2263, 0.9406], ["Al", 0.1836, 0.0982, 0.5616], ["O", 0.2562, 0.442, 0.689], ["O", 0.4495, 0.2639, 0.9486], ["O", 0.177, 0.2603, 0.7901], ["O", 0.1858, 0.9993, 0.7441], ["O", 0.44, 0.9473, 0.6567], ["N", 0.7441, 0.7955, 0.4912], ["O", 0.6298, 0.1625, 0.7391], ["Ti", 0.6429, 0.5855, 0.7021], ["O", 0.7263, 0.061, 0.8124], ["O", 0.4217, 0.2749, 0.6464], ["Al", 0.7302, 0.7305, 0.6292], ["Ti", 0.5773, 0.9462, 0.6235], ["O", 0.9877, 0.0482, 0.7981], ["Al", 0.4082, 0.3708, 0.6935], ["O", 0.0495, 0.355, 0.6375], ["Al", 0.1627, 0.8281, 0.8599], ["O", 0.2716, 0.4925, 0.5363], ["O", 0.8093, 0.3403, 0.6032], ["Ti", 0.7583, 0.4973, 0.5973], ["N", 0.029, 0.7654, 0.7443], ["Al", 0.8355, 0.4453, 0.828], ["Ti", 0.6306, 0.3245, 0.7553], ["O", 0.4765, 0.4434, 0.4818], ["Ti", 0.0583, 0.6562, 0.7994], ["O", 0.3686, 0.8866, 0.4523], ["Al", 0.9332, 0.6921, 0.6986], ["O", 0.6976, 0.5495, 0.8267], ["O", 0.5216, 0.7641, 0.9455], ["N", 0.0933, 0.8892, 0.9116], ["N", 0.5632, 0.4318, 0.7119], ["O", 0.4604, 0.5933, 0.8126], ["Ti", 0.3289, 0.1524, 0.9076], ["O", 0.5262, 0.061, 0.5811], ["O", 0.9364, 0.0953, 0.6504], ["Ti", 0.2722, 0.897, 0.6324], ["N", 0.4484, 0.044, 0.8963], ["O", 0.3557, 0.3224, 0.7465], ["Ti", 0.1949, 0.3924, 0.7502], ["Ti", 0.6699, 0.016, 0.7608], ["Al", 0.2511, 0.8921, 0.9351], ["Ti", 0.3873, 0.933, 0.7938], ["O", 0.2161, 0.5417, 0.7747], ["O", 0.5487, 0.0216, 0.4874], ["O", 0.7085, 0.5674, 0.9586], ["Ti", 0.9028, 0.8623, 0.92], ["N", 0.6881, 0.2507, 0.4904], ["O", 0.2009, 0.6813, 0.8368], ["O", 0.907, 0.2909, 0.8484], ["Ti", 0.9119, 0.9956, 0.538], ["Ti", 0.6436, 0.8709, 0.5265], ["O", 0.1383, 0.6277, 0.9838], ["O", 0.2926, 0.8065, 0.6879], ["Al", 0.1037, 0.4731, 0.6698]]}, "structure_after_r2scan": {"lattice_angstrom": [[10.88, 0.0, 0.0], [0.0, 10.88, 0.0], [0.0, 0.0, 30.929]], "sites_fractional": [["Si", 0.0201, 0.0217, 0.4383], ["Si", 0.2235, 0.2253, 0.4329], ["Si", 0.9813, 0.4784, 0.4395], ["Si", 0.2719, 0.7757, 0.4412], ["Si", 0.4885, 0.9813, 0.4421], ["Si", 0.7687, 0.2775, 0.4435], ["Si", 0.5194, 0.5145, 0.4365], ["Si", 0.722, 0.7252, 0.4429], ["Si", 0.1191, 0.3742, 0.3936], ["Si", 0.381, 0.1228, 0.3969], ["Si", 0.1257, 0.8751, 0.3968], ["Si", 0.3712, 0.6259, 0.3978], ["Si", 0.6298, 0.3745, 0.3946], ["Si", 0.8684, 0.1262, 0.3989], ["Si", 0.6231, 0.8695, 0.3972], ["Si", 0.874, 0.6273, 0.3992], ["Si", 0.9937, 0.2465, 0.3514], ["Si", 0.2524, 0.9992, 0.352], ["Si", 0.9993, 0.7491, 0.3533], ["Si", 0.2489, 0.5003, 0.3523], ["Si", 0.5015, 0.2497, 0.352], ["Si", 0.7477, 0.9986, 0.3534], ["Si", 0.4978, 0.7485, 0.3519], ["Si", 0.7532, 0.5035, 0.3518], ["Si", 0.125, 0.125, 0.3078], ["Si", 0.375, 0.375, 0.3078], ["Si", 0.125, 0.625, 0.3078], ["Si", 0.375, 0.875, 0.3078], ["Si", 0.625, 0.125, 0.3078], ["Si", 0.875, 0.375, 0.3078], ["Si", 0.625, 0.625, 0.3078], ["Si", 0.875, 0.875, 0.3078], ["Si", 0.0, 0.0, 0.2638], ["Si", 0.25, 0.25, 0.2638], ["Si", 0.0, 0.5, 0.2638], ["Si", 0.25, 0.75, 0.2638], ["Si", 0.5, 0.0, 0.2638], ["Si", 0.75, 0.25, 0.2638], ["Si", 0.5, 0.5, 0.2638], ["Si", 0.75, 0.75, 0.2638], ["Si", 0.125, 0.375, 0.2199], ["Si", 0.375, 0.125, 0.2199], ["Si", 0.125, 0.875, 0.2199], ["Si", 0.375, 0.625, 0.2199], ["Si", 0.625, 0.375, 0.2199], ["Si", 0.875, 0.125, 0.2199], ["Si", 0.625, 0.875, 0.2199], ["Si", 0.875, 0.625, 0.2199], ["Si", 0.0, 0.25, 0.1759], ["Si", 0.25, 0.0, 0.1759], ["Si", 0.0, 0.75, 0.1759], ["Si", 0.25, 0.5, 0.1759], ["Si", 0.5, 0.25, 0.1759], ["Si", 0.75, 0.0, 0.1759], ["Si", 0.5, 0.75, 0.1759], ["Si", 0.75, 0.5, 0.1759], ["Si", 0.125, 0.125, 0.1319], ["Si", 0.375, 0.375, 0.1319], ["Si", 0.125, 0.625, 0.1319], ["Si", 0.375, 0.875, 0.1319], ["Si", 0.625, 0.125, 0.1319], ["Si", 0.875, 0.375, 0.1319], ["Si", 0.625, 0.625, 0.1319], ["Si", 0.875, 0.875, 0.1319], ["Si", 0.9953, 0.0032, 0.0879], ["Si", 0.2473, 0.2544, 0.0866], ["Si", 0.0071, 0.4914, 0.0884], ["Si", 0.2514, 0.7515, 0.0872], ["Si", 0.5053, 0.9965, 0.0887], ["Si", 0.7464, 0.2543, 0.0876], ["Si", 0.5, 0.4997, 0.0858], ["Si", 0.7509, 0.7474, 0.0868], ["Si", 0.1279, 0.3761, 0.0373], ["Si", 0.3853, 0.1328, 0.0477], ["Si", 0.1233, 0.8826, 0.0448], ["Si", 0.3805, 0.6291, 0.0414], ["Si", 0.6235, 0.3746, 0.0395], ["Si", 0.8736, 0.1338, 0.044], ["Si", 0.626, 0.8728, 0.0417], ["Si", 0.8839, 0.6171, 0.0467], ["Si", 0.9718, 0.2726, 0.9951], ["Si", 0.2682, 0.0032, 0.0068], ["Si", 0.0326, 0.7189, 0.005], ["Si", 0.2447, 0.5229, 0.9956], ["Si", 0.5224, 0.2177, 0.9974], ["Si", 0.7404, 0.0163, 0.0017], ["Si", 0.4689, 0.7852, 0.9969], ["Si", 0.7718, 0.4877, 0.0001], ["N", 0.2301, 0.065, 0.9547], ["O", 0.723, 0.2151, 0.9029], ["Al", 0.3266, 0.6404, 0.8031], ["Al", 0.557, 0.4724, 0.8405], ["O", 0.9644, 0.5261, 0.8084], ["Ti", 0.865, 0.2957, 0.91], ["Ti", 0.1703, 0.0724, 0.7962], ["O", 0.499, 0.8074, 0.5245], ["O", 0.8345, 0.4616, 0.89], ["Ti", 0.1549, 0.6031, 0.5213], ["Ti", 0.0096, 0.7511, 0.6101], ["Ti", 0.3852, 0.2642, 0.8121], ["O", 0.9473, 0.7608, 0.9655], ["Al", 0.6186, 0.1306, 0.5266], ["N", 0.5092, 0.8537, 0.8261], ["Ti", 0.4853, 0.8086, 0.7077], ["Al", 0.1997, 0.8287, 0.7332], ["O", 0.8258, 0.972, 0.734], ["O", 0.8612, 0.3762, 0.978], ["O", 0.5618, 0.6914, 0.7463], ["O", 0.2719, 0.9984, 0.5285], ["O", 0.097, 0.6561, 0.5722], ["O", 0.0524, 0.6152, 0.6642], ["N", 0.0045, 0.7908, 0.8302], ["O", 0.2761, 0.2443, 0.5652], ["O", 0.6247, 0.6111, 0.4527], ["Ti", 0.6151, 0.0834, 0.9174], ["O", 0.948, 0.8657, 0.5722], ["O", 0.232, 0.9331, 0.8254], ["O", 0.1847, 0.1286, 0.8733], ["Ti", 0.5093, 0.8422, 0.895], ["Ti", 0.7251, 0.5994, 0.9016], ["O", 0.3112, 0.4738, 0.9517], ["O", 0.2856, 0.0616, 0.6128], ["O", 0.6927, 0.4966, 0.5479], ["O", 0.6174, 0.7557, 0.6737], ["O", 0.8281, 0.7261, 0.8966], ["Al", 0.4196, 0.3992, 0.9196], ["Ti", 0.6101, 0.3802, 0.5175], ["O", 0.7069, 0.0195, 0.6546], ["O", 0.0481, 0.5334, 0.4828], ["O", 0.3253, 0.8103, 0.5868], ["O", 0.8603, 0.6387, 0.5988], ["O", 0.7978, 0.3698, 0.7764], ["O", 0.8281, 0.9657, 0.9626], ["N", 0.6221, 0.1052, 0.9793], ["Ti", 0.8818, 0.1153, 0.8366], ["O", 0.7602, 0.8031, 0.7938], ["O", 0.8555, 0.3129, 0.6929], ["O", 0.1245, 0.8569, 0.637], ["N", 0.9202, 0.0352, 0.8837], ["O", 0.0372, 0.1047, 0.5598], ["Ti", 0.0757, 0.0764, 0.9138], ["O", 0.6052, 0.7061, 0.8728], ["N", 0.5052, 0.2819, 0.55], ["O", 0.7485, 0.0303, 0.5411], ["O", 0.1228, 0.1263, 0.4506], ["Al", 0.8867, 0.4271, 0.7315], ["Ti", 0.8563, 0.9712, 0.6741], ["O", 0.3609, 0.3066, 0.8734], ["N", 0.2343, 0.7339, 0.4933], ["O", 0.6587, 0.9326, 0.9028], ["O", 0.3818, 0.1018, 0.8033], ["O", 0.8784, 0.3773, 0.4551], ["O", 0.5177, 0.938, 0.7446], ["N", 0.3436, 0.8753, 0.9876], ["Ti", 0.9258, 0.8633, 0.7865], ["O", 0.3225, 0.7743, 0.7691], ["N", 0.8212, 0.5795, 0.7178], ["O", 0.9674, 0.9705, 0.4841], ["O", 0.3254, 0.8211, 0.8941], ["O", 0.278, 0.2879, 0.4769], ["Ti", 0.3372, 0.8467, 0.5275], ["Ti", 0.9283, 0.2623, 0.6449], ["Ti", 0.6193, 0.72, 0.8111], ["O", 0.0523, 0.4252, 0.7259], ["N", 0.5436, 0.3278, 0.8089], ["Ti", 0.414, 0.194, 0.5996], ["O", 0.5469, 0.4691, 0.8966], ["Ti", 0.347, 0.3534, 0.5228], ["O", 0.6767, 0.5645, 0.6401], ["O", 0.669, 0.8248, 0.5917], ["N", 0.8767, 0.8012, 0.6603], ["N", 0.9953, 0.2186, 0.9436], ["Al", 0.1966, 0.0978, 0.564], ["O", 0.2675, 0.4402, 0.6924], ["O", 0.4489, 0.2597, 0.9509], ["O", 0.1855, 0.2519, 0.7912], ["O", 0.2041, 0.9904, 0.7465], ["O", 0.4633, 0.9277, 0.6554], ["N", 0.7513, 0.7936, 0.4909], ["O", 0.6371, 0.1628, 0.7386], ["Ti", 0.6563, 0.5859, 0.7039], ["O", 0.7349, 0.0589, 0.812], ["O", 0.4328, 0.2759, 0.6486], ["Al", 0.7408, 0.7243, 0.6308], ["Ti", 0.5925, 0.9536, 0.6205], ["O", 0.0002, 0.0369, 0.7975], ["Al", 0.4187, 0.3692, 0.6962], ["O", 0.0674, 0.3478, 0.6406], ["Al", 0.171, 0.8224, 0.8633], ["O", 0.2761, 0.494, 0.537], ["O", 0.8299, 0.3375, 0.6037], ["Ti", 0.7751, 0.4935, 0.5975], ["N", 0.0397, 0.759, 0.7466], ["Al", 0.842, 0.4402, 0.8301], ["Ti", 0.6383, 0.3232, 0.7575], ["O", 0.4794, 0.4433, 0.483], ["Ti", 0.0666, 0.6508, 0.8021], ["O", 0.3746, 0.8851, 0.4552], ["Al", 0.9456, 0.6878, 0.6998], ["O", 0.7039, 0.5415, 0.8304], ["O", 0.5222, 0.7606, 0.9481], ["N", 0.0938, 0.8876, 0.9134], ["N", 0.5726, 0.4321, 0.715], ["O", 0.4679, 0.587, 0.8163], ["Ti", 0.3322, 0.1489, 0.9107], ["O", 0.5381, 0.0702, 0.5812], ["O", 0.9518, 0.0912, 0.6532], ["Ti", 0.286, 0.8937, 0.6335], ["N", 0.451, 0.0401, 0.8999], ["O", 0.3661, 0.3163, 0.7488], ["Ti", 0.2048, 0.3859, 0.7523], ["Ti", 0.6786, 0.0169, 0.76], ["Al", 0.2518, 0.8887, 0.9382], ["Ti", 0.3942, 0.9262, 0.7956], ["O", 0.2252, 0.5314, 0.7793], ["O", 0.5554, 0.0212, 0.4885], ["O", 0.7177, 0.5663, 0.9596], ["Ti", 0.9043, 0.8618, 0.9219], ["N", 0.6947, 0.2504, 0.4917], ["O", 0.2077, 0.6759, 0.8399], ["O", 0.9057, 0.2843, 0.8486], ["Ti", 0.9233, 0.9991, 0.5396], ["Ti", 0.6549, 0.8693, 0.5265], ["O", 0.1392, 0.6281, 0.9842], ["O", 0.3086, 0.8026, 0.6902], ["Al", 0.116, 0.4696, 0.6723]]}, "definitions": "The barrier for holes is the channel's valence edge less the insulator's, and that for electrons is the insulator's conduction edge less the channel's. By our own rule, the glass's valence edge passes over one filled level for every 20 anions, which in oxides usually puts it 0.2 to 0.7 eV under the highest, and with nitrogen can put it further. Its conduction edge passes over up to as many empty levels that are spread over fewer than ten atoms.", "notes_on_the_results": {"why_null": "Most of this design's stacks have no gap, so charge can cross their interfaces and pin the line-up. The mean barriers are left null, as are those of each stack with no gap."}, "run_times": ["r²SCAN and HSE06 on the channel's crystal in our DFT code (8 atoms): 26 s on 16 vCPUs (Intel Xeon).", "melt, quench and vibrations of the glass with PET-MAD, 6 runs (110 atoms): 1,560 to 2,005 s each on 4 vCPUs (AMD EPYC).", "r²SCAN relaxation of the glass in our DFT code, 6 runs (110 atoms): 157 to 852 s each on 16 vCPUs (AMD EPYC).", "levels of the glass in our DFT code, once with HSE06 and twice with dielectric-dependent PBE0, 6 runs (110 atoms): 272 to 704 s each on 16 vCPUs (AMD EPYC, Intel Xeon).", "melt and quench of the insulator on the channel with PET-MAD, 10 runs (226 atoms): 1,155 to 1,613 s each on 16 vCPUs (AMD EPYC).", "r²SCAN relaxation of the stack in our DFT code, 10 runs (226 atoms): 199 to 655 s each on 16 vCPUs (AMD EPYC, Intel Xeon)."]}